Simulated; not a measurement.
{"formula": "TiCoB", "space_group": "Pnma", "property": "electric field gradients and quadrupole couplings", "method": {"name": "r²SCAN", "program": "dft", "known_error": "In our tests on 74 crystals, 83 quadrupole couplings of various elements lay typically 10% from the measured ones, and within 25% four times in five, though small ones can be far off."}, "notes": ["The gradients are for atoms at rest. Vzz is the tensor's principal value of largest size. A coupling is the size of eQVzz/h, for the isotope's tabulated quadrupole moment Q (Stone, IAEA, INDC(NDS)-0833, 2021).", "The remaining notes are on the crystal's structure and ground state.", "r²SCAN puts the magnetic metals Cr, Fe and Co too low in energy beside many of their compounds, so one that has been made can seem unstable, most of all where that element is among its competing phases."], "caution": "Some of these results are doubtful; see the notes after them.", "structure": {"cell": {"a": 5.637, "b": 3.289, "c": 6.613}, "sites": [["Ti", "4c", 0.0267, 0.25, 0.184], ["Co", "4c", 0.153, 0.25, 0.5622], ["B", "4c", 0.2815, 0.25, 0.8802]], "relaxed_in": "r²SCAN", "starting_structure": "a calculated one from the Open Quantum Materials Database"}, "values": {"sites": {"Ti": {"Vzz_1e21_V_per_m2": -1.05, "asymmetry": 0.47, "isotope": "49Ti", "quadrupole_coupling_size_MHz": 6.26, "highest_NQR_line_MHz": 1.31}, "Co": {"Vzz_1e21_V_per_m2": 2.77, "asymmetry": 0.84, "isotope": "59Co", "quadrupole_coupling_size_MHz": 28.1, "highest_NQR_line_MHz": 5.58}, "B": {"Vzz_1e21_V_per_m2": 0.24, "asymmetry": 0.33, "Vzz_axis": "at 76° to its shortest bond (to Co)", "isotope": "11B", "quadrupole_coupling_size_MHz": 0.238, "highest_NQR_line_MHz": 0.121}}}, "ground_state": {"method": "r²SCAN", "program": "dft", "energy_above_hull_meV_per_atom": 77, "magnetic_order": "none"}, "notes_on_the_results": {"notes": ["By Löwdin's projections, B's p orbital along the axis of Vzz holds 0.96 electrons, and the two across it 0.98 each on average. These counts move charge from anions to cations, so they compare only between sites with like neighbours, and to about 0.03 electron. In our tests an imbalance of under 0.2 electron followed the gradient poorly.", "At Ti and Co, a coarser mesh of k-points may change the gradient by up to a quarter, or by 0.04 × 10²¹ V/m² where it is small.", "Where the asymmetry is near 1, Vzz's sign and axis say little.", "The remaining notes are on the crystal's structure and ground state.", "Another structure of this formula, one from OQMD in space group P-62m, lies 60 meV per atom below the crystal."]}, "run_times": {"this_property": ["r²SCAN single point with electric field gradients (12 atoms, 1,456 k-points): 18 s on 16 vCPUs (Intel Xeon).", "r²SCAN single point with electric field gradients (12 atoms, 720 k-points): 64 s on 4 vCPUs (Intel Xeon).", "r²SCAN single point (12 atoms, 720 k-points): 84 s on 4 vCPUs (Intel Xeon).", "Together these used 15 vCPU-minutes."]}}